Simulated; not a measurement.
{"series": "Core levels after adsorption of compounds of Al on amorphous SiO₂ with 4.1 F per nm²", "what_changes": "the ligands", "about": "These values are gathered from the members' own records, and the series may have further members that aren't given here. A pair of members is compared in the methods that have both. The methods disagree on it if two put it in opposite orders, each by more than any stated margin, and it's otherwise too close to tell if one is within that margin. Signs are counted likewise. A percentage is null where the mean size is within the margin. Agreement between methods doesn't show that they're right.", "quantities": [{"quantity": "Al 2p3/2 binding energy from the clean face's vacuum level, in eV", "methods_and_checks": ["Plane-wave PAW DFT in VASP 6.6.1, as the difference of total energies with and without a core hole, corrected on a surface for the hole's periodic images. Each functional takes the same structure, which r²SCAN+rVV10 in our DFT code relaxed, mostly from a learned potential's proposal. Each element's binding energies are tied to one measured line, so the functionals' agreement on their size shows little, and it's their changes between members that test them. The runs have a frozen core, and on our test molecules r²SCAN's 2p shifts of Al, Si, P and S were on average 6 to 7% larger than all-electron PySCF's, by up to 0.6 eV, and some metals' were off by as large a share or more. A small shift whose initial- and final-state parts nearly cancel can be off by a larger one. A member with unlike atoms of an element gives the sort that its note names. Unless the quantity names an element, that atom can be of another element from one member to the next, as the one that binds comes first. Outside metals each face has its own zero, its vacuum level, so a change of binding energy between faces includes that of their potentials, and spectra wouldn't show it as it stands. Members can differ in their site and coverage, and their own records have the known errors."], "members": [{"member": "AlCl3", "note": "2p3/2 of Al in AlCl3, bonded to 3 Cl, and to O of the surface; its sort is unchecked against measurements", "r²SCAN": 81.01, "HSE06": 80.99, "PBEsol": 80.73}, {"member": "AlMe2Cl", "note": "2p3/2 of Al in AlMe2Cl, bonded to 2 C and Cl, and to F of the surface; its sort is unchecked against measurements", "r²SCAN": 79.6, "HSE06": 79.56, "PBEsol": 79.44}], "agreement": {"margin": 0.1, "all methods": {"on_each_member's_sign": {"agree": 2, "disagree": 0}, "on_each_pair's_order": {"agree": 1, "disagree": 0}}, "HSE06 against r²SCAN": {"on_each_member's_sign": {"agree": 2, "disagree": 0}, "on_each_pair's_order": {"agree": 1, "disagree": 0}, "mean_difference": -0.03, "mean_absolute_difference_as_percent_of_the_mean_size": 0.0, "mean_absolute_difference_in_changes_between_members_as_percent_of_their_mean_size": 1.4}, "PBEsol against r²SCAN": {"on_each_member's_sign": {"agree": 2, "disagree": 0}, "on_each_pair's_order": {"agree": 1, "disagree": 0}, "mean_difference": -0.22, "mean_absolute_difference_as_percent_of_the_mean_size": 0.3, "mean_absolute_difference_in_changes_between_members_as_percent_of_their_mean_size": 8.5}}}, {"quantity": "shift of the named atom's line from the free molecule's, in eV", "methods_and_checks": ["Plane-wave PAW DFT in VASP 6.6.1, as the difference of total energies with and without a core hole, corrected on a surface for the hole's periodic images. Each functional takes the same structure, which r²SCAN+rVV10 in our DFT code relaxed, mostly from a learned potential's proposal. Each element's binding energies are tied to one measured line, so the functionals' agreement on their size shows little, and it's their changes between members that test them. The runs have a frozen core, and on our test molecules r²SCAN's 2p shifts of Al, Si, P and S were on average 6 to 7% larger than all-electron PySCF's, by up to 0.6 eV, and some metals' were off by as large a share or more. A small shift whose initial- and final-state parts nearly cancel can be off by a larger one. A member with unlike atoms of an element gives the sort that its note names. Unless the quantity names an element, that atom can be of another element from one member to the next, as the one that binds comes first. Outside metals each face has its own zero, its vacuum level, so a change of binding energy between faces includes that of their potentials, and spectra wouldn't show it as it stands. Members can differ in their site and coverage, and their own records have the known errors."], "members": [{"member": "AlCl3", "note": "2p3/2 of Al in AlCl3, bonded to 3 Cl, and to O of the surface; counted from free AlCl3's Al bonded to 3 Cl; its sort is unchecked against measurements", "r²SCAN": -1.63, "HSE06": -1.65, "PBEsol": -1.68}, {"member": "AlMe2Cl", "note": "2p3/2 of Al in AlMe2Cl, bonded to 2 C and Cl, and to F of the surface; counted from free AlMe2Cl's Al bonded to 2 C and Cl; its sort is unchecked against measurements", "r²SCAN": -0.85, "HSE06": -0.87, "PBEsol": -0.93}], "agreement": {"margin": 0.1, "all methods": {"on_each_member's_sign": {"agree": 2, "disagree": 0}, "on_each_pair's_order": {"agree": 1, "disagree": 0}}, "HSE06 against r²SCAN": {"on_each_member's_sign": {"agree": 2, "disagree": 0}, "on_each_pair's_order": {"agree": 1, "disagree": 0}, "mean_difference": -0.02, "mean_absolute_difference_as_percent_of_the_mean_size": 1.6, "mean_absolute_difference_in_changes_between_members_as_percent_of_their_mean_size": 0.0}, "PBEsol against r²SCAN": {"on_each_member's_sign": {"agree": 2, "disagree": 0}, "on_each_pair's_order": {"agree": 1, "disagree": 0}, "mean_difference": -0.065, "mean_absolute_difference_as_percent_of_the_mean_size": 5.2, "mean_absolute_difference_in_changes_between_members_as_percent_of_their_mean_size": 3.8}}}, {"quantity": "Cl 2p3/2 binding energy from the clean face's vacuum level, in eV", "methods_and_checks": ["Plane-wave PAW DFT in VASP 6.6.1, as the difference of total energies with and without a core hole, corrected on a surface for the hole's periodic images. Each functional takes the same structure, which r²SCAN+rVV10 in our DFT code relaxed, mostly from a learned potential's proposal. Each element's binding energies are tied to one measured line, so the functionals' agreement on their size shows little, and it's their changes between members that test them. The runs have a frozen core, and on our test molecules r²SCAN's 2p shifts of Al, Si, P and S were on average 6 to 7% larger than all-electron PySCF's, by up to 0.6 eV, and some metals' were off by as large a share or more. A small shift whose initial- and final-state parts nearly cancel can be off by a larger one. A member with unlike atoms of an element gives the sort that its note names. Unless the quantity names an element, that atom can be of another element from one member to the next, as the one that binds comes first. Outside metals each face has its own zero, its vacuum level, so a change of binding energy between faces includes that of their potentials, and spectra wouldn't show it as it stands. Members can differ in their site and coverage, and their own records have the known errors."], "members": [{"member": "AlCl3", "note": "2p3/2 of Cl in AlCl3, bonded to Al; its sort is unchecked against measurements", "r²SCAN": 204.77, "HSE06": 204.76, "PBEsol": 204.75}, {"member": "AlMe2Cl", "note": "2p3/2 of Cl in AlMe2Cl, bonded to Al; its sort is unchecked against measurements", "r²SCAN": 204.45, "HSE06": 204.41, "PBEsol": 204.41}], "agreement": {"margin": 0.1, "all methods": {"on_each_member's_sign": {"agree": 2, "disagree": 0}, "on_each_pair's_order": {"agree": 1, "disagree": 0}}, "HSE06 against r²SCAN": {"on_each_member's_sign": {"agree": 2, "disagree": 0}, "on_each_pair's_order": {"agree": 1, "disagree": 0}, "mean_difference": -0.025, "mean_absolute_difference_as_percent_of_the_mean_size": 0.0, "mean_absolute_difference_in_changes_between_members_as_percent_of_their_mean_size": 9.4}, "PBEsol against r²SCAN": {"on_each_member's_sign": {"agree": 2, "disagree": 0}, "on_each_pair's_order": {"agree": 1, "disagree": 0}, "mean_difference": -0.03, "mean_absolute_difference_as_percent_of_the_mean_size": 0.0, "mean_absolute_difference_in_changes_between_members_as_percent_of_their_mean_size": 6.2}}}]}